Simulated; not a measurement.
{"formula": "RbNiScF6", "space_group": "Imma", "property": "orbital make-up of the electronic states", "method": {"name": "r²SCAN+U (U = 2.4 eV on Ni), with Löwdin's projections of the states", "program": "our DFT code", "known_error": "In our tests on eleven compounds of Cr to Ni, VASP's U, which acts on other orbitals than our DFT code's, gave the d states 1 to 9 points more of the valence edge, in one made the lowest empty state another band's, and moved the d states' centre up by up to 0.4 eV and the anion's p down by up to 0.6 in the five where those were compared, while another choice of orbitals often changes a share by 10 to 60% of itself."}, "notes": ["Our DFT code projects the states on free atoms' orbitals, made orthogonal by Löwdin's method, and our own script averages over energy, so counts and shares are approximate.", "A shell's centre is the mean energy of the middle 80% of its filled states, over all its element's atoms, and its marks are the means around their 10% and 90% points. Its count includes its share of the bonds, so a formally empty shell has one too.", "What a shell has below the lowest energy that is counted, as in the 2s bands of N, O and F, is left out, so its count can be short.", "Energies are from the valence-band top, and states are counted down to −12 eV, or −17 for Rb 4p. A shell may have gaps between its marks, so its centre is a mean and needn't be a level. Weight in a distant band can pull a mark far out, and the centre too.", "The U lowers the filled states of the shell that it acts on and raises the empty ones, so these figures depend on its size.", "The shares of the highest filled and the lowest empty state are means over any states that are degenerate with them. Those within 0.3 eV can differ, since a flatter band nearby can outweigh that state.", "The rest of the states lies in shells that aren't named, such as most elements' outer s, or in no orbital, as between the atoms. Most metals' empty p shells aren't projected on, so their neighbours' counts and shares take in part of that weight.", "The d shell of Sc is wide enough to take in part of the neighbours' states, so its weight in the filled states can be too high.", "These states are calculated without spin–orbit coupling, which would split Rb 4p.", "The remaining notes are on the crystal's structure and ground state.", "In our tests on five chlorides and bromides, the gap in r²SCAN with a U was up to 1.5 eV too narrow. We have tested no fluoride, whose gap may be several eV too narrow.", "r²SCAN+U can choose the wrong magnetic order, or give one to a crystal that really has none."], "structure": {"cell": {"a": 7.31, "b": 7.589, "c": 10.552}, "sites": [["Rb", "4e", 0, 0.25, 0.5833], ["Ni", "4c", 0.25, 0.25, 0.25], ["Sc", "4a", 0, 0, 0], ["F", "4e", 0, 0.25, 0.317], ["F", "4e", 0, 0.25, 0.9293], ["F", "16j", 0.2004, 0.0593, 0.1212]], "relaxed_in": "r²SCAN+U (U = 2.4 eV on Ni)", "starting_structure": "a calculated one from the Alexandria database"}, "values": {"filled_shells": {"Rb 4p": {"electrons_per_atom": 6.0, "centre_eV": -9.11, "lower_mark_eV": -9.2, "upper_mark_eV": -9.0}, "Ni 3d": {"electrons_per_atom": 8.1, "centre_eV": -1.61, "lower_mark_eV": -4.7, "upper_mark_eV": -0.2}, "Sc 3d": {"electrons_per_atom": 1.0, "centre_eV": -4.16, "lower_mark_eV": -5.1, "upper_mark_eV": -2.5}, "F 2p": {"electrons_per_atom": 5.7, "centre_eV": -3.32, "lower_mark_eV": -4.8, "upper_mark_eV": -1.8}}, "shares_within_0.3_eV_of_the_valence_band_top_percent": {"Ni 3d": 69, "F 2p": 30, "the rest": 1}, "shares_within_0.3_eV_of_the_conduction_band_bottom_percent": {"Ni 3d": 70, "Sc 3d": 24, "F 2p": 5, "the rest": 2}, "shares_of_the_highest_filled_state_percent": {"Ni 3d": 63, "F 2p": 35, "the rest": 1}, "shares_of_the_lowest_empty_state_percent": {"Ni 3d": 65, "Sc 3d": 31, "F 2p": 2, "the rest": 2}}, "ground_state": {"method": "r²SCAN+U", "program": "our DFT code", "energy_above_hull_meV_per_atom": 30, "magnetic_order": "antiferromagnetic"}, "notes_on_the_results": {"notes": ["The highest energy at which Rb 4p holds most of the states is −8.97 eV, and the next band begins 3.45 eV above that."]}, "run_times": {"this_property": ["Our DFT code, r²SCAN+U single point with density of states (18 atoms, 4×4×4 k-mesh, 9×9×9 k-mesh for the density of states, spin-polarised): 42 s on 16 vCPUs (AMD EPYC)."]}}